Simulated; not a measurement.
{"formula": "Zr3Pd4Bi4", "space_group": "I-42m", "property": "Seebeck coefficient against doping and temperature", "of": {"carriers": "holes"}, "method": {"name": "Boltzmann equation at a constant relaxation time, on r²SCAN's bands with spin–orbit coupling", "program": "The DFT code and BoltzTraP2 26.3.1", "known_error": "In our tests on 18 doped crystals with gaps under 1 eV in r²SCAN, it missed 76 measured coefficients by 24 μV/K in the median, and nine in ten by under 100."}, "notes": ["BoltzTraP2 interpolated the bands from 221 k-points that symmetry leaves distinct, and misses further points near the edges by about 3 meV.", "In an intermetallic compound of a transition metal, HSE06 can make the gap far too wide.", "The undoped values hang on the gap, and the coefficient above all on the assumption that electrons and holes have the same relaxation time. At 300 K they hold only for a perfect crystal, since a real one's defects can outnumber so few carriers.", "Each mass is that of one parabolic band with as many holes and the same conductivity or Seebeck coefficient. Those are of the holes alone, and count the undoped crystal's own among them.", "The values without an axis are for grains of all orientations side by side.", "While one sign of carrier conducts, the coefficient depends on how the relaxation time changes with energy, and not on its length. The second set of values has scattering in proportion to the density of states, which in doped crystals missed measurements by more, nearly always falling short, and sometimes had the wrong sign.", "Doping only moves the Fermi level in the static crystal's bands, which is crude at 10²¹ per cm³. Phonon drag and polarons are left out, and whether the crystal can be so doped or so heated isn't calculated.", "The remaining notes are on the crystal's structure and ground state.", "Without spin–orbit coupling, the gap in r²SCAN of a compound of Pb, Bi or Po can be far wider than the real one, as it is in PbTe and Bi₂Te₃."], "caution": "Some of these results are doubtful; see the notes after them.", "structure": {"cell": {"a": 6.483, "c": 12.716}, "sites": [["Zr", "2a", 0, 0, 0], ["Zr", "4d", 0, 0.5, 0.25], ["Pd", "8i", 0.234, 0.234, 0.1298], ["Bi", "4c", 0, 0.5, 0], ["Bi", "4e", 0, 0, 0.2675]], "relaxed_in": "r²SCAN", "starting_structure": "a calculated one from the Open Quantum Materials Database"}, "values": {"net_doping_per_cm3": [1e+18, 1e+19, 1e+20, 1e+21], "seebeck_coefficient_microvolt_per_K": {"300 K": [548, 351, 167, 64], "600 K": [140, 438, 266, 107], "900 K": [-88, 87, 303, 138]}, "seebeck_coefficient_with_scattering_by_density_of_states_microvolt_per_K": {"300 K": [491, 295, 112, 16], "600 K": [-295, 267, 185, 38], "900 K": [-225, -188, 171, 72]}, "seebeck_coefficient_by_axis_microvolt_per_K": {"a": {"300 K": [547, 349, 162, 55], "600 K": [172, 429, 253, 94], "900 K": [-42, 124, 291, 124]}, "c": {"300 K": [578, 388, 256, 107], "600 K": [-62, 517, 364, 161], "900 K": [-235, -54, 362, 189]}}, "conductivity_over_relaxation_time_1e18_per_ohm_m_s": {"300 K": [0.038, 0.38, 3.6, 26], "600 K": [0.079, 0.31, 2.9, 22], "900 K": [0.63, 0.62, 2.4, 19]}, "conductivity_over_relaxation_time_by_axis_1e18_per_ohm_m_s": {"a": {"300 K": [0.054, 0.54, 5.1, 32], "600 K": [0.1, 0.42, 3.9, 27], "900 K": [0.72, 0.74, 3.0, 22]}, "c": {"300 K": [0.0058, 0.057, 0.55, 14], "600 K": [0.033, 0.095, 0.97, 13], "900 K": [0.45, 0.39, 1.2, 12]}}, "undoped_seebeck_coefficient_microvolt_per_K": {"300 K": -217, "600 K": -114, "900 K": -107}, "undoped_seebeck_coefficient_with_scattering_by_density_of_states_microvolt_per_K": {"300 K": -685, "600 K": -347, "900 K": -227}, "undoped_seebeck_coefficient_by_axis_microvolt_per_K": {"a": {"300 K": -178, "600 K": -74, "900 K": -61}, "c": {"300 K": -554, "600 K": -314, "900 K": -252}}, "undoped_conductivity_over_relaxation_time_1e18_per_ohm_m_s": {"300 K": 0.00044, "600 K": 0.081, "900 K": 0.64}, "undoped_conductivity_over_relaxation_time_by_axis_1e18_per_ohm_m_s": {"a": {"300 K": 0.00058, "600 K": 0.1, "900 K": 0.73}, "c": {"300 K": 0.00014, "600 K": 0.04, "900 K": 0.46}}, "undoped_carriers_of_each_sign_per_cm3": {"300 K": 3700000000000000.0, "600 K": 9.1e+17, "900 K": 9.3e+18}, "fermi_level_below_the_valence_band_top_eV": {"300 K": [-0.1, -0.04, 0.04, 0.17], "600 K": [-0.24, -0.15, -0.02, 0.15], "900 K": [-0.28, -0.25, -0.1, 0.12]}, "conductivity_mass_in_electron_masses": {"300 K": [0.74, 0.75, 0.78, 1.1], "600 K": [0.93, 0.93, 0.97, 1.3], "900 K": [1.2, 1.2, 1.2, 1.5]}, "seebeck_mass_in_electron_masses": {"300 K": [1.5, 1.5, 1.5, 2.2], "600 K": [1.8, 1.8, 1.8, 2.0], "900 K": [1.8, 1.8, 1.8, 1.8]}, "highest_power_factor_over_relaxation_time_1e10_W_per_m_K2_s": {"300 K": 12, "600 K": 29, "900 K": 38}, "doping_at_that_power_factor_per_cm3": {"300 K": 6e+20, "600 K": 5e+20, "900 K": 6e+20}, "seebeck_coefficient_at_that_power_factor_microvolt_per_K": {"300 K": 84, "600 K": 150, "900 K": 172}, "with_a_coefficient_of_at_least_100_microvolt_per_K": {"highest_power_factor_over_relaxation_time_1e10_W_per_m_K2_s": {"300 K": 11}, "doping_at_that_power_factor_per_cm3": {"300 K": 4e+20}, "seebeck_coefficient_at_that_power_factor_microvolt_per_K": {"300 K": 100}}, "gap_of_these_bands_eV": 0.44}, "ground_state": {"method": "r²SCAN", "program": "dft", "energy_above_hull_meV_per_atom": 0, "magnetic_order": "none"}, "notes_on_the_results": {"notes": ["The undoped crystal's own electrons and holes change the coefficient by 10 μV/K or more up to 10¹⁹ per cm³ at 600 K and up to 10²⁰ at 900 K, and the second set's often at heavier doping and lower temperature too. Those values, of which some even have their sign reversed, hang on the gap, and on giving electrons and holes the same relaxation time. HSE06 gives these bands a gap of 0.54 eV.", "The bands have a gap of 0.44 eV, against a gap of 0.46 eV without spin–orbit coupling.", "Within 0.3 eV of their top, the valence bands have maxima at the zone-boundary point k = (0.5, 0.5, 0) (2 valleys), at Γ (one valley, 0.09 eV lower) and at Γ (one valley, 0.11 eV lower). Here k is in the reciprocal axes of the conventional cell. Valleys with a barrier of under 15 meV between them count as one.", "The highest power factor is sought among the dopings of 10¹⁷ to 10²¹ per cm³ that give the coefficient the carriers' own sign, and leave the Fermi level within 0.5 eV of the gap. At 300 K its coefficient is under 100 μV/K in size, so the carriers' own conduction of heat would leave a poor thermoelectric."]}, "run_times": {"this_property": ["r²SCAN+SOC single point with band energies, 4 runs (11 atoms, 75 k-points): from 16 s (bands at 7 k-points) to 78 s (bands at 116 k-points) on 16 vCPUs (AMD EPYC), summing to 3.0 min.", "BoltzTraP2, band interpolation and Boltzmann transport (11 atoms, 22 bands, 221 irreducible k-points): 19 s on 4 vCPUs (AMD EPYC).", "BoltzTraP2, band interpolation and search for valleys (11 atoms, 22 bands, 221 irreducible k-points): 15 s on 4 vCPUs (AMD EPYC).", "Together these used 51 vCPU-minutes."]}}